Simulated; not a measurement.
{"material": "amorphous Sc₀.₇Zr₀.₃O₁.₆₅ on GaN", "family": "amorphous insulators on GaN and silicon carbide", "design": {"channel": "GaN", "host": "Sc", "guest": "Zr", "share": 0.3, "nitrogen": 0}, "what": "one periodic stack of amorphous Sc₀.₇Zr₀.₃O₁.₆₅ and GaN(0001), with two interfaces", "formula": "Ga120Sc28Zr12H18N120O75", "method": "Quenched from the melt with the learned potential PET-MAD, and partly relaxed in r²SCAN with the channel's inner planes held. The barriers use this stack's line-up, HSE06 edges for the channel, and dielectric-dependent PBE0 edges for the vibrating glass. The channel is two mirrored halves, whose backs are capped with hydrogen and face each other across a gap.", "check_against_measurements": {"summary": "Barriers for holes were compared with 18 photoemission values from three groups, mostly of simple oxides on GaN. A change of insulator within one group's values was 0.63 eV off, against 1.03 eV for predicting no change, but among the metal oxides alone it was hardly better than predicting no change. Barriers for electrons failed the same check (1.6 eV off, no better than no change), and oxynitrides, the interface's own dipole and the other properties are unchecked.", "properties": {"barrier for holes": {"bar": "missed, with an error in a change of 0.63 eV, where 0.5 was allowed and predicting no change gives 1.03", "least_change_taken_as_resolved": "0.65 eV"}}, "failed": {"barrier for electrons": "an error in a change of 1.63 eV, against a bar of 0.50 and 1.60 for predicting no change"}}, "known_limit": "Against 12 measured cases on GaN and SiC, ten of this method's conduction edges were within about 0.8 eV, as often high as low. MgO's was about 3 eV too low, and that of an oxide of Al and Ti 1.5 eV too high. So a change in the barrier for electrons between insulators was no better than predicting none.", "caveats": ["By our own rule, a cell is partly crystallised if its cations' strongest Bragg peak is over half a perfect crystal's. Glassy ones have 0.15 to 0.4 of it, and some lie between.", "The hybrid's gaps of these glasses can miss those of real films by about 2 eV either way. Silica's is 9.9 eV against a measured 8.9 (Afanas'ev and Stesmans, 2000), and MgO's barriers on GaN are 2.3 eV for holes and 0.1 for electrons, against a measured 1.2 and 2.8 (Supardan and colleagues, 2019)."], "quench_ps": 13.8, "partly_crystallised": false, "strongest_bragg_peak_of_the_cations": 0.211, "barriers_ev": {"electrons": 1.432, "holes": 1.237}, "r2scan_gap_at_one_k_point_ev": 2.166, "largest_force_left_ev_angstrom": 0.045, "structure_from_learned_potential": {"lattice_angstrom": [[9.567, 5.524, 0.0], [-9.567, 5.524, 0.0], [0.0, 0.0, 44.52]], "sites_fractional": [["Ga", 0.0084, 0.5067, 0.6303], ["Ga", 0.1725, 0.8389, 0.6307], ["Ga", 0.0057, 0.0083, 0.6326], ["Ga", 0.1714, 0.3386, 0.6286], ["Ga", 0.3407, 0.6722, 0.6296], ["Ga", 0.3376, 0.1712, 0.6296], ["Ga", 0.5084, 0.5014, 0.6284], ["Ga", 0.6727, 0.8366, 0.6297], ["Ga", 0.5085, 0.008, 0.6297], ["Ga", 0.6747, 0.3382, 0.6287], ["Ga", 0.8372, 0.6701, 0.6303], ["Ga", 0.8389, 0.1698, 0.6279], ["N", 0.1746, 0.6739, 0.6156], ["N", 0.3391, 0.0045, 0.6163], ["N", 0.169, 0.1701, 0.6157], ["N", 0.3406, 0.5046, 0.6157], ["N", 0.5066, 0.8388, 0.6158], ["N", 0.5054, 0.3332, 0.6147], ["N", 0.6723, 0.6702, 0.6154], ["N", 0.8392, 0.0021, 0.6156], ["N", 0.6732, 0.1716, 0.6145], ["N", 0.8419, 0.5073, 0.6157], ["N", 0.0038, 0.8398, 0.617], ["N", 0.0056, 0.3399, 0.6153], ["Ga", 0.1676, 0.6678, 0.5719], ["Ga", 0.334, 0.0003, 0.5722], ["Ga", 0.1662, 0.1663, 0.5719], ["Ga", 0.3344, 0.5008, 0.5717], ["Ga", 0.5009, 0.8341, 0.5719], ["Ga", 0.5005, 0.3327, 0.5714], ["Ga", 0.6677, 0.6673, 0.5717], ["Ga", 0.8346, 0.9999, 0.5719], ["Ga", 0.6671, 0.1671, 0.5713], ["Ga", 0.8348, 0.5013, 0.5719], ["Ga", 0.0005, 0.8346, 0.5727], ["Ga", 0.0008, 0.3346, 0.5715], ["N", 0.0, 0.5, 0.5575], ["N", 0.1667, 0.8333, 0.5575], ["N", 0.0, 0.0, 0.5575], ["N", 0.1667, 0.3333, 0.5575], ["N", 0.3333, 0.6667, 0.5575], ["N", 0.3333, 0.1667, 0.5575], ["N", 0.5, 0.5, 0.5575], ["N", 0.6667, 0.8333, 0.5575], ["N", 0.5, 0.0, 0.5575], ["N", 0.6667, 0.3333, 0.5575], ["N", 0.8333, 0.6667, 0.5575], ["N", 0.8333, 0.1667, 0.5575], ["Ga", 0.0, 0.5, 0.5136], ["Ga", 0.1667, 0.8333, 0.5136], ["Ga", 0.0, 0.0, 0.5136], ["Ga", 0.1667, 0.3333, 0.5136], ["Ga", 0.3333, 0.6667, 0.5136], ["Ga", 0.3333, 0.1667, 0.5136], ["Ga", 0.5, 0.5, 0.5136], ["Ga", 0.6667, 0.8333, 0.5136], ["Ga", 0.5, 0.0, 0.5136], ["Ga", 0.6667, 0.3333, 0.5136], ["Ga", 0.8333, 0.6667, 0.5136], ["Ga", 0.8333, 0.1667, 0.5136], ["N", 0.1667, 0.6667, 0.4992], ["N", 0.3333, 1.0, 0.4992], ["N", 0.1667, 0.1667, 0.4992], ["N", 0.3333, 0.5, 0.4992], ["N", 0.5, 0.8333, 0.4992], ["N", 0.5, 0.3333, 0.4992], ["N", 0.6667, 0.6667, 0.4992], ["N", 0.8333, 1.0, 0.4992], ["N", 0.6667, 0.1667, 0.4992], ["N", 0.8333, 0.5, 0.4992], ["N", 0.0, 0.8333, 0.4992], ["N", 1.0, 0.3333, 0.4992], ["Ga", 0.1667, 0.6667, 0.4552], ["Ga", 0.3333, 1.0, 0.4552], ["Ga", 0.1667, 0.1667, 0.4552], ["Ga", 0.3333, 0.5, 0.4552], ["Ga", 0.5, 0.8333, 0.4552], ["Ga", 0.5, 0.3333, 0.4552], ["Ga", 0.6667, 0.6667, 0.4552], ["Ga", 0.8333, 1.0, 0.4552], ["Ga", 0.6667, 0.1667, 0.4552], ["Ga", 0.8333, 0.5, 0.4552], ["Ga", 0.0, 0.8333, 0.4552], ["Ga", 1.0, 0.3333, 0.4552], ["N", 0.0, 0.5, 0.4408], ["N", 0.1667, 0.8333, 0.4408], ["N", 0.0, 0.0, 0.4408], ["N", 0.1667, 0.3333, 0.4408], ["N", 0.3333, 0.6667, 0.4408], ["N", 0.3333, 0.1667, 0.4408], ["N", 0.5, 0.5, 0.4408], ["N", 0.6667, 0.8333, 0.4408], ["N", 0.5, 0.0, 0.4408], ["N", 0.6667, 0.3333, 0.4408], ["N", 0.8333, 0.6667, 0.4408], ["N", 0.8333, 0.1667, 0.4408], ["Ga", 0.0, 0.5, 0.3969], ["Ga", 0.1667, 0.8333, 0.3969], ["Ga", 0.0, 0.0, 0.3969], ["Ga", 0.1667, 0.3333, 0.3969], ["Ga", 0.3333, 0.6667, 0.3969], ["Ga", 0.3333, 0.1667, 0.3969], ["Ga", 0.5, 0.5, 0.3969], ["Ga", 0.6667, 0.8333, 0.3969], ["Ga", 0.5, 0.0, 0.3969], ["Ga", 0.6667, 0.3333, 0.3969], ["Ga", 0.8333, 0.6667, 0.3969], ["Ga", 0.8333, 0.1667, 0.3969], ["N", 0.1667, 0.6667, 0.3825], ["N", 0.3333, 1.0, 0.3825], ["N", 0.1667, 0.1667, 0.3825], ["N", 0.3333, 0.5, 0.3825], ["N", 0.5, 0.8333, 0.3825], ["N", 0.5, 0.3333, 0.3825], ["N", 0.6667, 0.6667, 0.3825], ["N", 0.8333, 1.0, 0.3825], ["N", 0.6667, 0.1667, 0.3825], ["N", 0.8333, 0.5, 0.3825], ["N", 0.0, 0.8333, 0.3825], ["N", 1.0, 0.3333, 0.3825], ["H", 0.3333, 1.0, 0.3596], ["H", 0.1667, 0.1667, 0.3596], ["H", 0.3333, 0.5, 0.3596], ["H", 0.5, 0.8333, 0.3596], ["H", 0.6667, 0.6667, 0.3596], ["H", 0.6667, 0.1667, 0.3596], ["H", 0.8333, 0.5, 0.3596], ["H", 0.0, 0.8333, 0.3596], ["H", 1.0, 0.3333, 0.3596], ["Ga", 0.9973, 0.4944, 0.0004], ["Ga", 0.1612, 0.8228, 0.9989], ["Ga", 0.9954, 0.9908, 0.0005], ["Ga", 0.1634, 0.3268, 0.9994], ["Ga", 0.3335, 0.6619, 0.0011], ["Ga", 0.3297, 0.1561, 0.9984], ["Ga", 0.4973, 0.4942, 0.0003], ["Ga", 0.6651, 0.8265, 0.9989], ["Ga", 0.4963, 0.9916, 0.9995], ["Ga", 0.6672, 0.324, 0.999], ["Ga", 0.8297, 0.6586, 0.9994], ["Ga", 0.8291, 0.1569, 0.0031], ["N", 0.1653, 0.6609, 0.0147], ["N", 0.3291, 0.9912, 0.0137], ["N", 0.1653, 0.1604, 0.0132], ["N", 0.3298, 0.4914, 0.0147], ["N", 0.5004, 0.829, 0.0142], ["N", 0.4984, 0.3253, 0.0128], ["N", 0.6644, 0.6598, 0.0144], ["N", 0.8295, 0.9905, 0.0155], ["N", 0.6619, 0.1584, 0.0148], ["N", 0.8291, 0.4922, 0.014], ["N", 0.9973, 0.8255, 0.0142], ["N", 0.9973, 0.3271, 0.0146], ["Ga", 0.1667, 0.6665, 0.0583], ["Ga", 0.3327, 0.9988, 0.0577], ["Ga", 0.1669, 0.1661, 0.0577], ["Ga", 0.3329, 0.4987, 0.0584], ["Ga", 0.5008, 0.8333, 0.0581], ["Ga", 0.4999, 0.3322, 0.0575], ["Ga", 0.6666, 0.6661, 0.0581], ["Ga", 0.8326, 0.9981, 0.0588], ["Ga", 0.6655, 0.1658, 0.0585], ["Ga", 0.8326, 0.4991, 0.058], ["Ga", 1.0, 0.8322, 0.058], ["Ga", 0.0003, 0.3331, 0.0585], ["N", 0.0, 0.5, 0.0727], ["N", 0.1667, 0.8333, 0.0727], ["N", 0.0, 0.0, 0.0727], ["N", 0.1667, 0.3333, 0.0727], ["N", 0.3333, 0.6667, 0.0727], ["N", 0.3333, 0.1667, 0.0727], ["N", 0.5, 0.5, 0.0727], ["N", 0.6667, 0.8333, 0.0727], ["N", 0.5, 0.0, 0.0727], ["N", 0.6667, 0.3333, 0.0727], ["N", 0.8333, 0.6667, 0.0727], ["N", 0.8333, 0.1667, 0.0727], ["Ga", 0.0, 0.5, 0.1167], ["Ga", 0.1667, 0.8333, 0.1167], ["Ga", 0.0, 0.0, 0.1167], ["Ga", 0.1667, 0.3333, 0.1167], ["Ga", 0.3333, 0.6667, 0.1167], ["Ga", 0.3333, 0.1667, 0.1167], ["Ga", 0.5, 0.5, 0.1167], ["Ga", 0.6667, 0.8333, 0.1167], ["Ga", 0.5, 0.0, 0.1167], ["Ga", 0.6667, 0.3333, 0.1167], ["Ga", 0.8333, 0.6667, 0.1167], ["Ga", 0.8333, 0.1667, 0.1167], ["N", 0.1667, 0.6667, 0.1311], ["N", 0.3333, 1.0, 0.1311], ["N", 0.1667, 0.1667, 0.1311], ["N", 0.3333, 0.5, 0.1311], ["N", 0.5, 0.8333, 0.1311], ["N", 0.5, 0.3333, 0.1311], ["N", 0.6667, 0.6667, 0.1311], ["N", 0.8333, 1.0, 0.1311], ["N", 0.6667, 0.1667, 0.1311], ["N", 0.8333, 0.5, 0.1311], ["N", 0.0, 0.8333, 0.1311], ["N", 1.0, 0.3333, 0.1311], ["Ga", 0.1667, 0.6667, 0.175], ["Ga", 0.3333, 1.0, 0.175], ["Ga", 0.1667, 0.1667, 0.175], ["Ga", 0.3333, 0.5, 0.175], ["Ga", 0.5, 0.8333, 0.175], ["Ga", 0.5, 0.3333, 0.175], ["Ga", 0.6667, 0.6667, 0.175], ["Ga", 0.8333, 1.0, 0.175], ["Ga", 0.6667, 0.1667, 0.175], ["Ga", 0.8333, 0.5, 0.175], ["Ga", 0.0, 0.8333, 0.175], ["Ga", 1.0, 0.3333, 0.175], ["N", 0.0, 0.5, 0.1894], ["N", 0.1667, 0.8333, 0.1894], ["N", 0.0, 0.0, 0.1894], ["N", 0.1667, 0.3333, 0.1894], ["N", 0.3333, 0.6667, 0.1894], ["N", 0.3333, 0.1667, 0.1894], ["N", 0.5, 0.5, 0.1894], ["N", 0.6667, 0.8333, 0.1894], ["N", 0.5, 0.0, 0.1894], ["N", 0.6667, 0.3333, 0.1894], ["N", 0.8333, 0.6667, 0.1894], ["N", 0.8333, 0.1667, 0.1894], ["Ga", 0.0, 0.5, 0.2334], ["Ga", 0.1667, 0.8333, 0.2334], ["Ga", 0.0, 0.0, 0.2334], ["Ga", 0.1667, 0.3333, 0.2334], ["Ga", 0.3333, 0.6667, 0.2334], ["Ga", 0.3333, 0.1667, 0.2334], ["Ga", 0.5, 0.5, 0.2334], ["Ga", 0.6667, 0.8333, 0.2334], ["Ga", 0.5, 0.0, 0.2334], ["Ga", 0.6667, 0.3333, 0.2334], ["Ga", 0.8333, 0.6667, 0.2334], ["Ga", 0.8333, 0.1667, 0.2334], ["N", 0.1667, 0.6667, 0.2477], ["N", 0.3333, 1.0, 0.2477], ["N", 0.1667, 0.1667, 0.2477], ["N", 0.3333, 0.5, 0.2477], ["N", 0.5, 0.8333, 0.2477], ["N", 0.5, 0.3333, 0.2477], ["N", 0.6667, 0.6667, 0.2477], ["N", 0.8333, 1.0, 0.2477], ["N", 0.6667, 0.1667, 0.2477], ["N", 0.8333, 0.5, 0.2477], ["N", 0.0, 0.8333, 0.2477], ["N", 1.0, 0.3333, 0.2477], ["H", 0.3333, 1.0, 0.2706], ["H", 0.1667, 0.1667, 0.2706], ["H", 0.3333, 0.5, 0.2706], ["H", 0.5, 0.8333, 0.2706], ["H", 0.6667, 0.6667, 0.2706], ["H", 0.6667, 0.1667, 0.2706], ["H", 0.8333, 0.5, 0.2706], ["H", 0.0, 0.8333, 0.2706], ["H", 1.0, 0.3333, 0.2706], ["Zr", 0.3159, 0.9588, 0.932], ["Zr", 0.8296, 0.0649, 0.8721], ["O", 0.705, 0.3456, 0.6696], ["O", 0.0048, 0.0233, 0.6757], ["Sc", 0.5003, 0.6439, 0.9334], ["O", 0.525, 0.4761, 0.6688], ["O", 0.5572, 0.6222, 0.8377], ["O", 0.5105, 0.1206, 0.9038], ["Sc", 0.9787, 0.1502, 0.9391], ["Sc", 0.5714, 0.6151, 0.758], ["Sc", 0.9079, 0.4009, 0.8753], ["O", 0.0713, 0.5456, 0.8434], ["Zr", 0.2808, 0.8078, 0.755], ["Sc", 0.1005, 0.705, 0.8156], ["Sc", 0.0104, 0.6777, 0.6955], ["O", 0.2514, 0.1678, 0.8442], ["O", 0.854, 0.5608, 0.7276], ["O", 0.8621, 0.2316, 0.9054], ["Zr", 0.9144, 0.7513, 0.7609], ["O", 0.747, 0.0892, 0.7845], ["O", 0.9362, 0.5845, 0.7863], ["O", 0.663, 0.8016, 0.9577], ["O", 0.1216, 0.2142, 0.7997], ["O", 0.1116, 0.8742, 0.8379], ["Sc", 0.9548, 0.4596, 0.7514], ["O", 0.8846, 0.9315, 0.8488], ["O", 0.9506, 0.0238, 0.9028], ["O", 0.3267, 0.1895, 0.785], ["O", 0.1619, 0.8491, 0.672], ["O", 0.495, 0.9936, 0.957], ["O", 0.3265, 0.5596, 0.9057], ["O", 0.4323, 0.7754, 0.7337], ["Sc", 0.9373, 0.1205, 0.7776], ["O", 0.3038, 0.2041, 0.7273], ["O", 0.9664, 0.7756, 0.9041], ["O", 0.0144, 0.8445, 0.72], ["O", 0.0462, 0.5403, 0.671], ["O", 0.7954, 0.4753, 0.8963], ["O", 0.0065, 0.5061, 0.9594], ["Sc", 0.1443, 0.0248, 0.8066], ["O", 0.7214, 0.6206, 0.7837], ["Zr", 0.4543, 0.1642, 0.7545], ["Sc", 0.2303, 0.292, 0.7584], ["Sc", 0.248, 0.6382, 0.8778], ["O", 0.9061, 0.3145, 0.7178], ["O", 0.4699, 0.0791, 0.8428], ["O", 0.5419, 0.0222, 0.6708], ["Zr", 0.413, 0.1863, 0.8717], ["O", 0.8393, 0.6617, 0.9578], ["O", 0.3447, 0.1484, 0.9562], ["Zr", 0.0454, 0.9297, 0.8766], ["Zr", 0.3651, 0.3579, 0.8213], ["O", 0.3263, 0.9803, 0.728], ["O", 0.2415, 0.4176, 0.723], ["Sc", 0.6027, 0.9287, 0.7608], ["O", 0.7494, 0.7665, 0.7346], ["O", 0.2562, 0.6931, 0.7921], ["O", 0.8027, 0.628, 0.8408], ["O", 0.8507, 0.1718, 0.6689], ["Sc", 0.5277, 0.8553, 0.6925], ["Zr", 0.6743, 0.1356, 0.9319], ["Sc", 0.7377, 0.4693, 0.8112], ["Sc", 0.744, 0.7592, 0.8219], ["O", 0.239, 0.0393, 0.8967], ["O", 0.139, 0.3214, 0.9569], ["O", 0.3431, 0.6482, 0.9604], ["O", 0.1641, 0.821, 0.9571], ["O", 0.1792, 0.3528, 0.6708], ["O", 0.3589, 0.6806, 0.6715], ["O", 0.6749, 0.0136, 0.72], ["Sc", 0.1743, 0.5069, 0.9389], ["O", 0.3206, 0.8297, 0.8999], ["O", 0.8351, 0.6688, 0.6732], ["O", 0.0292, 0.1441, 0.7385], ["O", 0.317, 0.1777, 0.6707], ["O", 0.9336, 0.919, 0.7866], ["O", 0.6693, 0.0142, 0.843], ["Sc", 0.5044, 0.326, 0.9403], ["O", 0.3909, 0.7698, 0.8479], ["O", 0.9565, 0.2482, 0.8514], ["O", 0.4698, 0.9965, 0.7751], ["O", 0.8137, 0.1343, 0.9616], ["Sc", 0.4179, 0.6629, 0.8167], ["O", 0.493, 0.4842, 0.9583], ["Sc", 0.2024, 0.546, 0.6967], ["O", 0.6656, 0.6774, 0.9055], ["Sc", 0.8399, 0.8406, 0.6955], ["O", 0.1328, 0.8507, 0.7777], ["O", 0.677, 0.8302, 0.6715], ["O", 0.7749, 0.3308, 0.8347], ["Sc", 0.8274, 0.8113, 0.9341], ["O", 0.0686, 0.5407, 0.9032], ["Sc", 0.0062, 0.2136, 0.6986], ["Zr", 0.6417, 0.1494, 0.8148], ["O", 0.6199, 0.2841, 0.7845], ["O", 0.005, 0.3504, 0.7786], ["Sc", 0.9417, 0.6001, 0.9285], ["O", 0.5352, 0.3663, 0.8394], ["O", 0.3916, 0.4676, 0.7818], ["O", 0.6623, 0.3003, 0.9563], ["O", 0.5246, 0.4706, 0.7253], ["Sc", 0.0761, 0.3819, 0.8211], ["Sc", 0.4957, 0.9449, 0.8725], ["Sc", 0.6607, 0.5388, 0.8763], ["O", 0.6023, 0.2649, 0.7223], ["Sc", 0.6798, 0.4711, 0.7006], ["O", 0.2737, 0.4678, 0.8355], ["Sc", 0.1979, 0.0113, 0.7002], ["Zr", 0.7092, 0.1914, 0.6971], ["O", 0.5852, 0.7721, 0.7871], ["Zr", 0.3591, 0.3577, 0.6951], ["O", 0.9725, 0.9879, 0.9595], ["O", 0.1299, 0.635, 0.7288], ["O", 0.4891, 0.3623, 0.8971], ["O", 0.6538, 0.9785, 0.9017]]}, "structure_after_r2scan": {"lattice_angstrom": [[9.567, 5.524, 0.0], [-9.567, 5.524, 0.0], [0.0, 0.0, 44.52]], "sites_fractional": [["Ga", 0.0058, 0.506, 0.6305], ["Ga", 0.1697, 0.8379, 0.6309], ["Ga", 0.0035, 0.0078, 0.6328], ["Ga", 0.1686, 0.3379, 0.6285], ["Ga", 0.3384, 0.6714, 0.6298], ["Ga", 0.3353, 0.1706, 0.6296], ["Ga", 0.506, 0.501, 0.6286], ["Ga", 0.6698, 0.8359, 0.6299], ["Ga", 0.5058, 0.007, 0.63], ["Ga", 0.6727, 0.3378, 0.6292], ["Ga", 0.8347, 0.6698, 0.6304], ["Ga", 0.8363, 0.169, 0.6285], ["N", 0.1724, 0.673, 0.6158], ["N", 0.3367, 0.0036, 0.6165], ["N", 0.167, 0.1697, 0.6157], ["N", 0.3386, 0.5041, 0.6158], ["N", 0.5043, 0.8383, 0.6159], ["N", 0.5038, 0.333, 0.6148], ["N", 0.6699, 0.6697, 0.6155], ["N", 0.837, 0.0017, 0.6159], ["N", 0.671, 0.1709, 0.6149], ["N", 0.8396, 0.5068, 0.6159], ["N", 0.0017, 0.8393, 0.6171], ["N", 0.0027, 0.3389, 0.6154], ["Ga", 0.1674, 0.6678, 0.5721], ["Ga", 0.3337, 0.0002, 0.5723], ["Ga", 0.1659, 0.1662, 0.572], ["Ga", 0.3341, 0.5007, 0.5718], ["Ga", 0.5007, 0.8341, 0.572], ["Ga", 0.5004, 0.3327, 0.5715], ["Ga", 0.6675, 0.6673, 0.5717], ["Ga", 0.8344, 0.9999, 0.5721], ["Ga", 0.667, 0.1671, 0.5715], ["Ga", 0.8345, 0.5012, 0.572], ["Ga", 0.0001, 0.8346, 0.5727], ["Ga", 0.0003, 0.3345, 0.5717], ["N", 0.0, 0.5, 0.5575], ["N", 0.1667, 0.8333, 0.5575], ["N", 0.0, 0.0, 0.5575], ["N", 0.1667, 0.3333, 0.5575], ["N", 0.3333, 0.6667, 0.5575], ["N", 0.3333, 0.1667, 0.5575], ["N", 0.5, 0.5, 0.5575], ["N", 0.6667, 0.8333, 0.5575], ["N", 0.5, 0.0, 0.5575], ["N", 0.6667, 0.3333, 0.5575], ["N", 0.8333, 0.6667, 0.5575], ["N", 0.8333, 0.1667, 0.5575], ["Ga", 0.0, 0.5, 0.5136], ["Ga", 0.1667, 0.8333, 0.5136], ["Ga", 0.0, 0.0, 0.5136], ["Ga", 0.1667, 0.3333, 0.5136], ["Ga", 0.3333, 0.6667, 0.5136], ["Ga", 0.3333, 0.1667, 0.5136], ["Ga", 0.5, 0.5, 0.5136], ["Ga", 0.6667, 0.8333, 0.5136], ["Ga", 0.5, 0.0, 0.5136], ["Ga", 0.6667, 0.3333, 0.5136], ["Ga", 0.8333, 0.6667, 0.5136], ["Ga", 0.8333, 0.1667, 0.5136], ["N", 0.1667, 0.6667, 0.4992], ["N", 0.3333, 1.0, 0.4992], ["N", 0.1667, 0.1667, 0.4992], ["N", 0.3333, 0.5, 0.4992], ["N", 0.5, 0.8333, 0.4992], ["N", 0.5, 0.3333, 0.4992], ["N", 0.6667, 0.6667, 0.4992], ["N", 0.8333, 1.0, 0.4992], ["N", 0.6667, 0.1667, 0.4992], ["N", 0.8333, 0.5, 0.4992], ["N", 0.0, 0.8333, 0.4992], ["N", 1.0, 0.3333, 0.4992], ["Ga", 0.1667, 0.6667, 0.4552], ["Ga", 0.3333, 1.0, 0.4552], ["Ga", 0.1667, 0.1667, 0.4552], ["Ga", 0.3333, 0.5, 0.4552], ["Ga", 0.5, 0.8333, 0.4552], ["Ga", 0.5, 0.3333, 0.4552], ["Ga", 0.6667, 0.6667, 0.4552], ["Ga", 0.8333, 1.0, 0.4552], ["Ga", 0.6667, 0.1667, 0.4552], ["Ga", 0.8333, 0.5, 0.4552], ["Ga", 0.0, 0.8333, 0.4552], ["Ga", 1.0, 0.3333, 0.4552], ["N", 0.0, 0.5, 0.4408], ["N", 0.1667, 0.8333, 0.4408], ["N", 0.0, 0.0, 0.4408], ["N", 0.1667, 0.3333, 0.4408], ["N", 0.3333, 0.6667, 0.4408], ["N", 0.3333, 0.1667, 0.4408], ["N", 0.5, 0.5, 0.4408], ["N", 0.6667, 0.8333, 0.4408], ["N", 0.5, 0.0, 0.4408], ["N", 0.6667, 0.3333, 0.4408], ["N", 0.8333, 0.6667, 0.4408], ["N", 0.8333, 0.1667, 0.4408], ["Ga", 0.0, 0.5, 0.3969], ["Ga", 0.1667, 0.8333, 0.3969], ["Ga", 0.0, 0.0, 0.3969], ["Ga", 0.1667, 0.3333, 0.3969], ["Ga", 0.3333, 0.6667, 0.3969], ["Ga", 0.3333, 0.1667, 0.3969], ["Ga", 0.5, 0.5, 0.3969], ["Ga", 0.6667, 0.8333, 0.3969], ["Ga", 0.5, 0.0, 0.3969], ["Ga", 0.6667, 0.3333, 0.3969], ["Ga", 0.8333, 0.6667, 0.3969], ["Ga", 0.8333, 0.1667, 0.3969], ["N", 0.1667, 0.6667, 0.3825], ["N", 0.3333, 1.0, 0.3825], ["N", 0.1667, 0.1667, 0.3825], ["N", 0.3333, 0.5, 0.3825], ["N", 0.5, 0.8333, 0.3825], ["N", 0.5, 0.3333, 0.3825], ["N", 0.6667, 0.6667, 0.3825], ["N", 0.8333, 1.0, 0.3825], ["N", 0.6667, 0.1667, 0.3825], ["N", 0.8333, 0.5, 0.3825], ["N", 0.0, 0.8333, 0.3825], ["N", 1.0, 0.3333, 0.3825], ["H", 0.3333, 1.0, 0.3596], ["H", 0.1667, 0.1667, 0.3596], ["H", 0.3333, 0.5, 0.3596], ["H", 0.5, 0.8333, 0.3596], ["H", 0.6667, 0.6667, 0.3596], ["H", 0.6667, 0.1667, 0.3596], ["H", 0.8333, 0.5, 0.3596], ["H", 0.0, 0.8333, 0.3596], ["H", 1.0, 0.3333, 0.3596], ["Ga", 0.9959, 0.4986, 0.0008], ["Ga", 0.1615, 0.8277, 0.0001], ["Ga", 0.9943, 0.9942, 0.0006], ["Ga", 0.1621, 0.3301, 0.9994], ["Ga", 0.3314, 0.6642, 0.0016], ["Ga", 0.3305, 0.1613, 0.999], ["Ga", 0.4967, 0.4973, 0.0003], ["Ga", 0.6634, 0.8293, 0.9992], ["Ga", 0.4956, 0.9952, 0.9998], ["Ga", 0.6663, 0.328, 0.9993], ["Ga", 0.829, 0.6627, 0.9997], ["Ga", 0.828, 0.1604, 0.0029], ["N", 0.1643, 0.6641, 0.0152], ["N", 0.3298, 0.996, 0.0143], ["N", 0.1644, 0.1637, 0.0132], ["N", 0.3289, 0.4938, 0.0147], ["N", 0.4989, 0.8318, 0.0144], ["N", 0.4985, 0.3293, 0.0134], ["N", 0.6632, 0.6628, 0.0146], ["N", 0.8284, 0.994, 0.0155], ["N", 0.6614, 0.162, 0.0149], ["N", 0.8282, 0.496, 0.0143], ["N", 0.9963, 0.8292, 0.0145], ["N", 0.9962, 0.3304, 0.0147], ["Ga", 0.1665, 0.6668, 0.0585], ["Ga", 0.333, 0.9996, 0.058], ["Ga", 0.1667, 0.1666, 0.0577], ["Ga", 0.3327, 0.4988, 0.0583], ["Ga", 0.5006, 0.8337, 0.0581], ["Ga", 0.5, 0.3328, 0.0576], ["Ga", 0.6665, 0.6665, 0.0581], ["Ga", 0.8324, 0.9985, 0.0587], ["Ga", 0.6654, 0.1662, 0.0585], ["Ga", 0.8324, 0.4996, 0.0581], ["Ga", 0.9996, 0.8327, 0.0581], ["Ga", 0.0002, 0.3335, 0.0584], ["N", 0.0, 0.5, 0.0727], ["N", 0.1667, 0.8333, 0.0727], ["N", 0.0, 0.0, 0.0727], ["N", 0.1667, 0.3333, 0.0727], ["N", 0.3333, 0.6667, 0.0727], ["N", 0.3333, 0.1667, 0.0727], ["N", 0.5, 0.5, 0.0727], ["N", 0.6667, 0.8333, 0.0727], ["N", 0.5, 0.0, 0.0727], ["N", 0.6667, 0.3333, 0.0727], ["N", 0.8333, 0.6667, 0.0727], ["N", 0.8333, 0.1667, 0.0727], ["Ga", 0.0, 0.5, 0.1167], ["Ga", 0.1667, 0.8333, 0.1167], ["Ga", 0.0, 0.0, 0.1167], ["Ga", 0.1667, 0.3333, 0.1167], ["Ga", 0.3333, 0.6667, 0.1167], ["Ga", 0.3333, 0.1667, 0.1167], ["Ga", 0.5, 0.5, 0.1167], ["Ga", 0.6667, 0.8333, 0.1167], ["Ga", 0.5, 0.0, 0.1167], ["Ga", 0.6667, 0.3333, 0.1167], ["Ga", 0.8333, 0.6667, 0.1167], ["Ga", 0.8333, 0.1667, 0.1167], ["N", 0.1667, 0.6667, 0.1311], ["N", 0.3333, 1.0, 0.1311], ["N", 0.1667, 0.1667, 0.1311], ["N", 0.3333, 0.5, 0.1311], ["N", 0.5, 0.8333, 0.1311], ["N", 0.5, 0.3333, 0.1311], ["N", 0.6667, 0.6667, 0.1311], ["N", 0.8333, 1.0, 0.1311], ["N", 0.6667, 0.1667, 0.1311], ["N", 0.8333, 0.5, 0.1311], ["N", 0.0, 0.8333, 0.1311], ["N", 1.0, 0.3333, 0.1311], ["Ga", 0.1667, 0.6667, 0.175], ["Ga", 0.3333, 1.0, 0.175], ["Ga", 0.1667, 0.1667, 0.175], ["Ga", 0.3333, 0.5, 0.175], ["Ga", 0.5, 0.8333, 0.175], ["Ga", 0.5, 0.3333, 0.175], ["Ga", 0.6667, 0.6667, 0.175], ["Ga", 0.8333, 1.0, 0.175], ["Ga", 0.6667, 0.1667, 0.175], ["Ga", 0.8333, 0.5, 0.175], ["Ga", 0.0, 0.8333, 0.175], ["Ga", 1.0, 0.3333, 0.175], ["N", 0.0, 0.5, 0.1894], ["N", 0.1667, 0.8333, 0.1894], ["N", 0.0, 0.0, 0.1894], ["N", 0.1667, 0.3333, 0.1894], ["N", 0.3333, 0.6667, 0.1894], ["N", 0.3333, 0.1667, 0.1894], ["N", 0.5, 0.5, 0.1894], ["N", 0.6667, 0.8333, 0.1894], ["N", 0.5, 0.0, 0.1894], ["N", 0.6667, 0.3333, 0.1894], ["N", 0.8333, 0.6667, 0.1894], ["N", 0.8333, 0.1667, 0.1894], ["Ga", 0.0, 0.5, 0.2334], ["Ga", 0.1667, 0.8333, 0.2334], ["Ga", 0.0, 0.0, 0.2334], ["Ga", 0.1667, 0.3333, 0.2334], ["Ga", 0.3333, 0.6667, 0.2334], ["Ga", 0.3333, 0.1667, 0.2334], ["Ga", 0.5, 0.5, 0.2334], ["Ga", 0.6667, 0.8333, 0.2334], ["Ga", 0.5, 0.0, 0.2334], ["Ga", 0.6667, 0.3333, 0.2334], ["Ga", 0.8333, 0.6667, 0.2334], ["Ga", 0.8333, 0.1667, 0.2334], ["N", 0.1667, 0.6667, 0.2477], ["N", 0.3333, 1.0, 0.2477], ["N", 0.1667, 0.1667, 0.2477], ["N", 0.3333, 0.5, 0.2477], ["N", 0.5, 0.8333, 0.2477], ["N", 0.5, 0.3333, 0.2477], ["N", 0.6667, 0.6667, 0.2477], ["N", 0.8333, 1.0, 0.2477], ["N", 0.6667, 0.1667, 0.2477], ["N", 0.8333, 0.5, 0.2477], ["N", 0.0, 0.8333, 0.2477], ["N", 1.0, 0.3333, 0.2477], ["H", 0.3333, 1.0, 0.2706], ["H", 0.1667, 0.1667, 0.2706], ["H", 0.3333, 0.5, 0.2706], ["H", 0.5, 0.8333, 0.2706], ["H", 0.6667, 0.6667, 0.2706], ["H", 0.6667, 0.1667, 0.2706], ["H", 0.8333, 0.5, 0.2706], ["H", 0.0, 0.8333, 0.2706], ["H", 1.0, 0.3333, 0.2706], ["Zr", 0.3123, 0.9688, 0.933], ["Zr", 0.8198, 0.0663, 0.8718], ["O", 0.6974, 0.3439, 0.6701], ["O", 0.0011, 0.0223, 0.6759], ["Sc", 0.4908, 0.6461, 0.934], ["O", 0.5177, 0.4763, 0.6691], ["O", 0.5633, 0.6534, 0.8429], ["O", 0.5039, 0.1355, 0.9056], ["Sc", 0.9725, 0.1527, 0.9388], ["Sc", 0.5543, 0.6091, 0.758], ["Sc", 0.8918, 0.4023, 0.875], ["O", 0.0578, 0.5435, 0.8442], ["Zr", 0.2681, 0.802, 0.7559], ["Sc", 0.0827, 0.6975, 0.8154], ["Sc", 0.0012, 0.675, 0.6954], ["O", 0.2279, 0.1505, 0.8449], ["O", 0.8432, 0.5588, 0.7277], ["O", 0.8546, 0.2346, 0.9052], ["Zr", 0.8969, 0.7434, 0.7603], ["O", 0.7315, 0.0836, 0.7852], ["O", 0.9169, 0.5763, 0.7863], ["O", 0.655, 0.8036, 0.9583], ["O", 0.1089, 0.213, 0.7994], ["O", 0.0944, 0.8642, 0.8382], ["Sc", 0.9418, 0.4578, 0.7514], ["O", 0.882, 0.9382, 0.8482], ["O", 0.9375, 0.0221, 0.9029], ["O", 0.3033, 0.1719, 0.7845], ["O", 0.1552, 0.8455, 0.6722], ["O", 0.4928, 0.0005, 0.9576], ["O", 0.3155, 0.5673, 0.906], ["O", 0.4196, 0.7706, 0.7341], ["Sc", 0.9241, 0.1257, 0.7776], ["O", 0.2924, 0.2004, 0.7267], ["O", 0.9594, 0.7796, 0.9046], ["O", 0.0029, 0.8414, 0.7199], ["O", 0.038, 0.5366, 0.6715], ["O", 0.7779, 0.473, 0.8966], ["O", 0.0009, 0.5144, 0.96], ["Sc", 0.1189, 0.0075, 0.8061], ["O", 0.7051, 0.6172, 0.7837], ["Zr", 0.4391, 0.157, 0.7542], ["Sc", 0.2167, 0.285, 0.7572], ["Sc", 0.233, 0.6465, 0.8792], ["O", 0.8942, 0.3103, 0.7186], ["O", 0.4624, 0.0838, 0.8446], ["O", 0.5338, 0.0191, 0.6712], ["Zr", 0.4006, 0.1903, 0.8724], ["O", 0.8324, 0.6662, 0.9583], ["O", 0.3474, 0.1583, 0.9572], ["Zr", 0.0393, 0.9341, 0.8767], ["Zr", 0.3326, 0.3324, 0.8194], ["O", 0.3095, 0.9736, 0.7287], ["O", 0.227, 0.4115, 0.7226], ["Sc", 0.5888, 0.9236, 0.7614], ["O", 0.7354, 0.7593, 0.7341], ["O", 0.2395, 0.6853, 0.7926], ["O", 0.7863, 0.6254, 0.8403], ["O", 0.8429, 0.1697, 0.6695], ["Sc", 0.5201, 0.8527, 0.693], ["Zr", 0.6695, 0.1423, 0.9319], ["Sc", 0.7177, 0.4659, 0.8109], ["Sc", 0.7397, 0.767, 0.8214], ["O", 0.2304, 0.0442, 0.8981], ["O", 0.1308, 0.3247, 0.9573], ["O", 0.3333, 0.647, 0.961], ["O", 0.1662, 0.8348, 0.9589], ["O", 0.1728, 0.3522, 0.6705], ["O", 0.3529, 0.6799, 0.6718], ["O", 0.6637, 0.0104, 0.7208], ["Sc", 0.1632, 0.5097, 0.939], ["O", 0.3149, 0.8373, 0.9009], ["O", 0.8284, 0.6679, 0.6732], ["O", 0.0163, 0.1423, 0.7386], ["O", 0.3124, 0.1759, 0.6706], ["O", 0.916, 0.9121, 0.7865], ["O", 0.6576, 0.0128, 0.8432], ["Sc", 0.5058, 0.3325, 0.9389], ["O", 0.3741, 0.7698, 0.8481], ["O", 0.9448, 0.2489, 0.8509], ["O", 0.454, 0.9889, 0.7757], ["O", 0.8094, 0.1397, 0.9615], ["Sc", 0.4111, 0.6604, 0.8191], ["O", 0.4896, 0.4864, 0.9585], ["Sc", 0.196, 0.5473, 0.6971], ["O", 0.6552, 0.6798, 0.9066], ["Sc", 0.8323, 0.8387, 0.6955], ["O", 0.1141, 0.8414, 0.778], ["O", 0.6706, 0.8301, 0.6717], ["O", 0.7568, 0.3293, 0.835], ["Sc", 0.8199, 0.8147, 0.9341], ["O", 0.0532, 0.542, 0.9035], ["Sc", 0.9995, 0.2157, 0.6987], ["Zr", 0.6276, 0.1471, 0.8151], ["O", 0.5989, 0.2772, 0.7851], ["O", 0.9852, 0.3453, 0.7795], ["Sc", 0.9235, 0.5965, 0.9279], ["O", 0.5108, 0.3684, 0.8387], ["O", 0.379, 0.4565, 0.7812], ["O", 0.6623, 0.3084, 0.957], ["O", 0.5116, 0.4635, 0.7254], ["Sc", 0.0663, 0.3846, 0.8214], ["Sc", 0.4857, 0.9448, 0.8724], ["Sc", 0.6366, 0.5473, 0.8745], ["O", 0.5916, 0.26, 0.7227], ["Sc", 0.6689, 0.468, 0.7007], ["O", 0.266, 0.4614, 0.8349], ["Sc", 0.187, 0.0075, 0.6998], ["Zr", 0.6993, 0.1883, 0.6975], ["O", 0.57, 0.7655, 0.7876], ["Zr", 0.3495, 0.3541, 0.6944], ["O", 0.966, 0.9921, 0.9599], ["O", 0.1176, 0.6299, 0.7291], ["O", 0.4725, 0.368, 0.8966], ["O", 0.6442, 0.9841, 0.9019]]}, "definitions": "The barrier for holes is the channel's valence edge less the insulator's, and that for electrons is the insulator's conduction edge less the channel's. By our own rule, the glass's valence edge passes over one filled level for every 20 anions, which in oxides usually puts it 0.2 to 0.7 eV under the highest, and with nitrogen can put it further. Its conduction edge passes over up to as many empty levels that are spread over fewer than ten atoms.", "run_times": ["r²SCAN and HSE06 on the channel's crystal (4 atoms): 11 s on 16 vCPUs (Intel Xeon).", "melt, quench and vibrations of the glass with PET-MAD, 6 runs (106 atoms): 1,448 to 1,593 s each on 4 vCPUs (AMD EPYC, Intel Xeon).", "r²SCAN relaxation of the glass in the DFT code, 6 runs (106 atoms): 140 to 406 s each on 16 vCPUs (AMD EPYC, Intel Xeon).", "levels of the glass in the DFT code, once with HSE06 and twice with dielectric-dependent PBE0, 6 runs (106 atoms): 230 to 471 s each on 16 vCPUs (AMD EPYC, Intel Xeon).", "melt and quench of the insulator on the channel with PET-MAD, 10 runs (283 atoms): 619 to 1,428 s each on 16 vCPUs (AMD EPYC, Intel Xeon).", "r²SCAN relaxation of the stack in the DFT code, 10 runs (373 atoms): 286 to 823 s each on 16 vCPUs (AMD EPYC, Intel Xeon)."]}